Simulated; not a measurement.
{"formula": "YbGa2", "space_group": "P6_3/mmc", "property": "Seebeck coefficient against doping and temperature", "of": {"carriers": "electrons"}, "method": {"name": "Boltzmann equation at a constant relaxation time, on r²SCAN's bands with spin–orbit coupling", "program": "Our DFT code and BoltzTraP2 26.3.1", "known_error": "In our tests on six undoped semimetals at 300 K, it had the wrong sign in four, and missed the measured coefficients by 9 to 177 μV/K. In later tests with our DFT code on ScAs and WSi₂, whose bands overlap by over 1 eV, it had the right signs, and missed their small coefficients by up to 7 μV/K. Our only test on a doped crystal whose bands overlap by over 0.1 eV in r²SCAN was Cu₃SbSe₄, which is really a semiconductor, and there it missed measured coefficients by up to 340 μV/K."}, "notes": ["Each mass is that of one parabolic band with as many electrons and the same conductivity or Seebeck coefficient. Those are of the electrons alone, and count the undoped crystal's own among them.", "The values without an axis are for grains of all orientations side by side.", "While one sign of carrier conducts, the coefficient depends on how the relaxation time changes with energy, and not on its length. The second set of values has scattering in proportion to the density of states, which in doped crystals missed measurements by more, nearly always falling short, and sometimes had the wrong sign. Among undoped semimetals it had the measured sign in CoSi, NbP, NbAs, TaAs and ScAs, but on r²SCAN's bands not in Fe₂VAl.", "Doping only moves the Fermi level in the static crystal's bands, which is crude at 10²¹ per cm³. Phonon drag and polarons are left out, and whether the crystal can be so doped or so heated isn't calculated.", "The remaining notes are on the crystal's structure and ground state.", "r²SCAN binds trivalent Yb too weakly, by about 0.6 eV for each Yb atom beyond its usual error, and divalent YbCl₂ by 0.4, in our tests against measurement. It also puts Yb's filled 4f levels too high, which narrows the gap of a compound of divalent Yb or closes it."], "caution": "Some of these results are doubtful; see the notes after them.", "structure": {"cell": {"a": 4.41, "c": 7.156}, "sites": [["Yb", "2b", 0, 0, 0.25], ["Ga", "4f", "1/3", "2/3", 0.0401]], "relaxed_in": "r²SCAN", "starting_structure": "a measured one from the Crystallography Open Database"}, "values": {"net_doping_per_cm3": [1e+18, 1e+19, 1e+20, 1e+21], "seebeck_coefficient_microvolt_per_K": {"300 K": [-59, -59, -58, -48], "600 K": [-72, -72, -72, -65], "900 K": [-72, -72, -71, -66]}, "seebeck_coefficient_with_scattering_by_density_of_states_microvolt_per_K": {"300 K": [-93, -93, -91, -70], "600 K": [-91, -91, -90, -77], "900 K": [-66, -66, -65, -56]}, "seebeck_coefficient_by_axis_microvolt_per_K": {"a": {"300 K": [-62, -62, -61, -49], "600 K": [-74, -74, -73, -66], "900 K": [-72, -72, -71, -65]}, "c": {"300 K": [-38, -38, -38, -35], "600 K": [-58, -58, -57, -54], "900 K": [-71, -71, -71, -69]}}, "conductivity_over_relaxation_time_1e18_per_ohm_m_s": {"300 K": [79, 79, 81, 100], "600 K": [130, 130, 130, 140], "900 K": [170, 170, 170, 180]}, "conductivity_over_relaxation_time_by_axis_1e18_per_ohm_m_s": {"a": {"300 K": [100, 100, 110, 140], "600 K": [170, 170, 170, 190], "900 K": [230, 230, 230, 250]}, "c": {"300 K": [30, 30, 31, 37], "600 K": [43, 43, 44, 48], "900 K": [57, 57, 58, 62]}}, "undoped_seebeck_coefficient_microvolt_per_K": {"300 K": -59, "600 K": -72, "900 K": -72}, "undoped_seebeck_coefficient_with_scattering_by_density_of_states_microvolt_per_K": {"300 K": -93, "600 K": -91, "900 K": -66}, "undoped_seebeck_coefficient_by_axis_microvolt_per_K": {"a": {"300 K": -62, "600 K": -74, "900 K": -72}, "c": {"300 K": -38, "600 K": -58, "900 K": -71}}, "undoped_conductivity_over_relaxation_time_1e18_per_ohm_m_s": {"300 K": 79, "600 K": 130, "900 K": 170}, "undoped_conductivity_over_relaxation_time_by_axis_1e18_per_ohm_m_s": {"a": {"300 K": 100, "600 K": 170, "900 K": 230}, "c": {"300 K": 30, "600 K": 43, "900 K": 57}}, "undoped_carriers_of_each_sign_per_cm3": {"300 K": 1.3e+21, "600 K": 2.1e+21, "900 K": 2.9e+21}, "fermi_level_above_the_conduction_band_bottom_eV": {"300 K": [0.1, 0.1, 0.1, 0.14], "600 K": [0.17, 0.17, 0.17, 0.19], "900 K": [0.23, 0.23, 0.24, 0.26]}, "conductivity_mass_in_electron_masses": {"300 K": [0.63, 0.63, 0.63, 0.58], "600 K": [0.54, 0.54, 0.54, 0.53], "900 K": [0.53, 0.53, 0.53, 0.53]}, "seebeck_mass_in_electron_masses": {"300 K": [3.3, 3.3, 3.3, 2.9], "600 K": [2.5, 2.5, 2.5, 2.3], "900 K": [2.0, 2.0, 2.0, 1.9]}, "highest_power_factor_over_relaxation_time_1e10_W_per_m_K2_s": {"300 K": 27, "600 K": 66, "900 K": 87}, "doping_at_that_power_factor_per_cm3": {"300 K": 1e+17, "600 K": 1e+17, "900 K": 1e+17}, "seebeck_coefficient_at_that_power_factor_microvolt_per_K": {"300 K": -59, "600 K": -72, "900 K": -72}, "overlap_of_these_bands_eV": 0.64}, "ground_state": {"method": "r²SCAN", "program": "our DFT code", "energy_above_hull_meV_per_atom": 0, "magnetic_order": "none"}, "notes_on_the_results": {"notes": ["The undoped crystal's own electrons and holes change the coefficient by 10 μV/K or more up to 10²¹ per cm³ at 300 K, up to 10²¹ at 600 K and up to 10²¹ at 900 K, and the second set's often at heavier doping and lower temperature too. Those values hang on the overlap, and on giving electrons and holes the same relaxation time. r²SCAN can close a real gap.", "The bands have an overlap of 0.64 eV, against an overlap of 0.91 eV without spin–orbit coupling. A narrow gap or an overlap can change much with the method, and these results with it. r²SCAN puts empty f bands too low and filled ones too high, so these results would be unreliable if the narrow f bands of Yb lay near a band edge, which this calculation doesn't tell.", "Within 0.3 eV of their bottom, the conduction bands have minima at M (3 valleys). Valleys with a barrier of under 15 meV between them count as one.", "BoltzTraP2 interpolated the bands from 741 k-points that symmetry leaves distinct, and misses further points in and around the overlap by about 3 meV.", "If the real crystal has a gap, even HSE06 may leave it too narrow or closed, since the structure was relaxed without one, which can move the bonds that set it.", "The undoped values hang on the overlap, and the coefficient above all on the assumption that electrons and holes have the same relaxation time.", "The highest power factor is sought among the dopings of 10¹⁷ to 10²¹ per cm³ that give the coefficient the carriers' own sign, and leave the Fermi level within 0.5 eV of the overlap. At 300, 600 and 900 K it is still rising at one of those limits. At 300, 600 and 900 K its coefficient is under 100 μV/K in size, so the carriers' own conduction of heat would leave a poor thermoelectric.", "The remaining notes are on the crystal's structure and ground state.", "Only estimates put some other structures of this formula higher, so one may still be lower. They rest partly on a stored DFT result in VASP's r²SCAN, shifted by a fit to the scale of our DFT code's r²SCAN, and partly on a structure that a learned potential relaxed, and DFT didn't.", "Spin–orbit coupling takes the ground state's density of states at the Fermi level from 0.29 to 1.92 per eV per atom. So large a change may come from a sharp peak, and is then unreliable."]}, "run_times": {"this_property": ["Our DFT code, r²SCAN+SOC single point with band energies, 4 runs (6 atoms, 600 k-points): from 14 s (bands at 48 k-points) to 47 s (bands at 248 k-points) on 16 vCPUs (Intel Xeon), summing to 2.0 min.", "BoltzTraP2, band interpolation and Boltzmann transport (6 atoms, 18 bands, 741 irreducible k-points): 65 s on 4 vCPUs (AMD EPYC).", "BoltzTraP2, band interpolation and search for valleys (6 atoms, 18 bands, 741 irreducible k-points): 46 s on 4 vCPUs (AMD EPYC).", "Together these used 39 vCPU-minutes."]}}